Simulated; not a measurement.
{"formula": "Ti6Fe5Ru", "space_group": "Immm", "property": "plasma frequency and Fermi velocity", "method": {"name": "r²SCAN", "program": "The DFT code and BoltzTraP2 26.3.1", "known_error": "In our tests on 28 metals, its plasma frequencies missed the measured ones by 13% in the median and were mostly too high, most of all in the magnets Fe and FeSn, at 1.7 and 2.6 times the measured."}, "notes": ["The remaining notes are on the crystal's structure and ground state.", "r²SCAN puts the magnetic metals Cr, Fe and Co too low in energy beside many of their compounds, so one that has been made can seem unstable, most of all where that element is among its competing phases."], "caution": "Some of these results are doubtful; see the notes after them.", "structure": {"cell": {"a": 4.19, "b": 5.926, "c": 12.565}, "sites": [["Ti", "4g", 0, 0.2448, 0], ["Ti", "8l", 0, 0.2525, 0.3312], ["Fe", "2b", 0, 0.5, 0.5], ["Fe", "4i", 0, 0, 0.1666], ["Fe", "4j", 0.5, 0, 0.3321], ["Ru", "2c", 0.5, 0.5, 0]], "relaxed_in": "r²SCAN", "starting_structure": "a calculated one from the Alexandria database"}, "values": {"plasma_frequency_eV": null, "rms_fermi_velocity_1e5_m_per_s": null, "resistivity_times_mean_free_path_1e-16_ohm_m2": null}, "ground_state": {"method": "r²SCAN", "program": "dft", "energy_above_hull_meV_per_atom": 11, "magnetic_order": "none"}, "notes_on_the_results": {"notes": ["The sums over the Fermi surface are at 300 K, without spin–orbit coupling. The plasma frequency is Drude's, unscreened. All electrons are taken to have one mean free path λ, which isn't calculated. Correlations that make electrons heavier are left out. The figures below failed a check, so they are only a guide, and aren't given as values.", "The plasma frequency is 3.47 eV along a, 3.46 along b and 3.22 along c, with a root mean square of 3.39. The root-mean-square velocity is 5.35 × 10⁵ m/s. On their own k-mesh, these sums have 0.20 states per eV and atom at the Fermi level.", "The resistivity times λ is 23.6 × 10⁻¹⁶ Ω m² along b, 23.7 along a and 26.6 along c, with a harmonic mean of 24.5.", "These figures aren't settled: between the two densest k-meshes that were used, the lowest, the middle and the highest plasma frequency differ by 0.19, 0.25 and 0.24 eV, and their root mean square by 7%.", "These figures fail our check of the slopes at some points, where the interpolated ones are about 7% too shallow."]}, "run_times": {"this_property": ["r²SCAN single point with band energies, 28 runs (12 atoms, 320 k-points): from 10 s (bands at 93 k-points) to 36 s (bands at 994 k-points) on 16 vCPUs (AMD EPYC), summing to 12 min.", "BoltzTraP2, band interpolation and Boltzmann transport, 4 runs (12 atoms, 8 bands): from 4 s (93 irreducible k-points) to 13 s (1,513 irreducible k-points) on 4 vCPUs (AMD EPYC), summing to 30 s.", "BoltzTraP2, band interpolation and Boltzmann transport, 2 runs (12 atoms, 8 bands): 55 s (4,232 irreducible k-points) and 20 min (12,926 irreducible k-points) on 32 vCPUs.", "Together these used 14 vCPU-hours."]}}